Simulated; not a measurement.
{"formula": "Ba2CaSnSe4", "space_group": "P2/m", "property": "infrared spectrum", "method": {"name": "r²SCAN+rVV10, from the harmonic vibrations at Γ and the Born charges, with the response to a field in r²SCAN", "program": "dft", "known_error": "In our tests of r²SCAN on 200 measured infrared and Raman lines of 41 crystals, half of the frequencies were within 1.6% and nine in ten within 7%, soft ones worst, but no intensity was compared with a measurement."}, "notes": ["By symmetry, the optical modes are 4Ag + 2Bg, seen in Raman spectra alone; and 5Au + 10Bu, seen in infrared spectra alone.", "Only a few kinds of bond are examined in naming a mode's motion, so it may also stretch others.", "The lines are at their harmonic, transverse frequencies. Stability away from Γ wasn't calculated. Intensities are areas, averaged over directions and for a mole of the formula as it's written. A relative one has the largest as 100, and is null where symmetry forbids the line. Brackets give the direction of the field that is absorbed. Only the main shares of the kinetic energy are given.", "The values leave out spin–orbit coupling.", "The remaining notes are on the crystal's structure and ground state.", "The gap in r²SCAN+rVV10 is typically 20 to 30% too narrow, by our tests."], "values": {"infrared_active_lines": 15, "strongest_line_cm-1": 110, "its_intensity_km_per_mol": 443, "total_intensity_km_per_mol": 2287, "highest_polar_longitudinal_frequency_cm-1": 213, "lines": [{"frequency_cm-1": 29, "symmetry": "Au (∥ b)", "relative_intensity": 44, "raman_active": false, "kinetic_energy": "Sn 67%, Ba 17%, Se 16%"}, {"frequency_cm-1": 45, "symmetry": "Bu (⊥ b)", "relative_intensity": 12, "raman_active": false, "kinetic_energy": "Ba 49%, Se 31%, Sn 20%"}, {"frequency_cm-1": 56, "symmetry": "Au (∥ b)", "relative_intensity": 0, "raman_active": false, "kinetic_energy": "Ba 47%, Se 34%, Sn 17%"}, {"frequency_cm-1": 64, "symmetry": "Bu (⊥ b)", "relative_intensity": 21, "raman_active": false, "kinetic_energy": "Sn 44%, Se 27%, Ba 21%"}, {"frequency_cm-1": 79, "symmetry": "Bu (⊥ b)", "relative_intensity": 11, "raman_active": false, "kinetic_energy": "Ba 47%, Sn 31%, Se 18%"}, {"frequency_cm-1": 97, "symmetry": "Bu (⊥ b)", "relative_intensity": 17, "raman_active": false, "kinetic_energy": "Sn 36%, Se 33%, Ba 21%"}, {"frequency_cm-1": 98, "symmetry": "Au (∥ b)", "relative_intensity": 22, "raman_active": false, "kinetic_energy": "Ba 48%, Se 31%, Ca 20%", "motion": "stretches Ba–Se"}, {"frequency_cm-1": 109, "symmetry": "Bg", "relative_intensity": null, "raman_active": true, "kinetic_energy": "Se 100%"}, {"frequency_cm-1": 110, "symmetry": "Bu (⊥ b)", "relative_intensity": 100, "raman_active": false, "kinetic_energy": "Se 56%, Ba 35%", "motion": "stretches Ba–Se"}, {"frequency_cm-1": 111, "symmetry": "Ag", "relative_intensity": null, "raman_active": true, "kinetic_energy": "Se 100%"}, {"frequency_cm-1": 113, "symmetry": "Au (∥ b)", "relative_intensity": 46, "raman_active": false, "kinetic_energy": "Se 50%, Ba 48%", "motion": "stretches Ba–Se"}, {"frequency_cm-1": 113, "symmetry": "Bu (⊥ b)", "relative_intensity": 47, "raman_active": false, "kinetic_energy": "Se 50%, Ba 48%", "motion": "stretches Ba–Se"}, {"frequency_cm-1": 120, "symmetry": "Bg", "relative_intensity": null, "raman_active": true, "kinetic_energy": "Se 100%"}, {"frequency_cm-1": 120, "symmetry": "Ag", "relative_intensity": null, "raman_active": true, "kinetic_energy": "Se 100%"}, {"frequency_cm-1": 125, "symmetry": "Bu (⊥ b)", "relative_intensity": 41, "raman_active": false, "kinetic_energy": "Se 47%, Ba 46%", "motion": "stretches Ba–Se"}, {"frequency_cm-1": 138, "symmetry": "Bu (⊥ b)", "relative_intensity": 15, "raman_active": false, "kinetic_energy": "Ba 45%, Se 43%", "motion": "stretches Ba–Se"}, {"frequency_cm-1": 144, "symmetry": "Ag", "relative_intensity": null, "raman_active": true, "kinetic_energy": "Se 100%"}, {"frequency_cm-1": 146, "symmetry": "Ag", "relative_intensity": null, "raman_active": true, "kinetic_energy": "Se 100%", "motion": "stretches Ba–Se"}, {"frequency_cm-1": 152, "symmetry": "Au (∥ b)", "relative_intensity": 72, "raman_active": false, "kinetic_energy": "Ca 71%, Se 27%", "motion": "stretches Ca–Se"}, {"frequency_cm-1": 172, "symmetry": "Bu (⊥ b)", "relative_intensity": 43, "raman_active": false, "kinetic_energy": "Ca 78%", "motion": "stretches Ca–Se"}, {"frequency_cm-1": 191, "symmetry": "Bu (⊥ b)", "relative_intensity": 25, "raman_active": false, "kinetic_energy": "Ca 82%", "motion": "stretches Ca–Se"}]}, "structure": {"cell": {"a": 7.681, "b": 4.445, "c": 7.739, "beta": 109.38}, "sites": [["Ba", "1a", 0, 0, 0], ["Ba", "1f", 0, 0.5, 0.5], ["Ca", "1e", 0.5, 0.5, 0], ["Sn", "1g", 0.5, 0, 0.5], ["Se", "2m", 0.2748, 0, 0.7617], ["Se", "2n", 0.2724, 0.5, 0.2532]], "relaxed_in": "r²SCAN+rVV10", "starting_structure": "a calculated one from the Alexandria database"}, "ground_state": {"method": "r²SCAN+rVV10", "program": "dft", "energy_above_hull_meV_per_atom": 75, "magnetic_order": "none"}, "notes_on_the_results": {"notes": ["The Born charges, as means over directions and each element's atoms, are 2.64 for Ba, 2.25 for Ca, 3.79 for Sn and −2.83 for Se. A line's dipole needn't follow from the mean Born charges, since their principal values run from 1.99 to 3.23 for Ba, from 1.61 to 2.82 for Ca, from 2.90 to 4.58 for Sn and from −3.48 to −2.25 for Se."]}, "run_times": {"this_property": ["r²SCAN+rVV10 finite-difference Γ-point phonons with their ground state (8 atoms, 54 k-points): 59 s on 16 vCPUs (Intel Xeon).", "r²SCAN DFPT permittivity and Born charges with their ground state (8 atoms, 54 k-points, further k-points of its own for the field's response): 30 s on 16 vCPUs (AMD EPYC).", "Together these used 24 vCPU-minutes."]}}